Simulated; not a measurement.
{"formula": "C20H20F4N8O10", "space_group": "P-1", "property": "spin–orbit splittings at the band edges", "method": {"name": "r²SCAN with spin–orbit coupling", "program": "dft", "known_error": "In our tests on 11 semiconductors with no atom heavier than tellurium, r²SCAN's split-off energies were typically 5% under the measured ones (in Carrier and Wei, arXiv:cond-mat/0403409), while its gaps are usually too narrow, and its spin splittings have had only one test against measurement (Sakano et al., arXiv:1205.3005)."}, "notes": ["The bands, and so the gap, were made self-consistent with spin–orbit coupling, with no atom moved.", "The crystal has an inversion, which with time reversal keeps every level twofold, so no band's spins are split.", "Coordinates of k are in the reciprocal axes of the conventional cell.", "The remaining notes are on the crystal's structure and ground state.", "In a crystal of molecules, the gap in r²SCAN+rVV10 was typically 35 to 45% narrower than by G₀W₀ in our tests."], "values": {"r²SCAN_gap_without_the_coupling_eV": 3.34, "r²SCAN_gap_with_the_coupling_eV": 3.34, "valence_top_at": "zone-boundary point k = (0.5, 0, −0.5)", "conduction_bottom_at": "zone-boundary point k = (0.5, 0, −0.5)", "valence_spin_splitting_meV": 0, "valence_spin_splitting_coefficient_α_eV_Å": 0, "conduction_spin_splitting_meV": 0, "conduction_spin_splitting_coefficient_α_eV_Å": 0}, "structure": {"cell": {"a": 6.844, "b": 8.408, "c": 10.114, "alpha": 97.88, "beta": 97.92, "gamma": 99.06}, "sites": [["C", "2i", 0.0228, 0.1481, 0.0877], ["C", "2i", 0.1276, 0.7347, 0.4935], ["C", "2i", 0.1398, 0.9951, 0.9121], ["C", "2i", 0.2039, 0.645, 0.2663], ["C", "2i", 0.2895, 0.3222, 0.7094], ["C", "2i", 0.2911, 0.9299, 0.373], ["C", "2i", 0.291, 0.8125, 0.268], ["C", "2i", 0.3276, 0.5451, 0.8916], ["C", "2i", 0.4178, 0.6496, 0.8192], ["C", "2i", 0.4525, 0.5963, 0.6852], ["H", "2i", 0.0265, 0.7366, 0.8852], ["H", "2i", 0.0669, 0.4997, 0.3899], ["H", "2i", 0.1569, 0.1448, 0.1598], ["H", "2i", 0.1742, 0.999, 0.8106], ["H", "2i", 0.1977, 0.3029, 0.8923], ["H", "2i", 0.2091, 0.9825, 0.5595], ["H", "2i", 0.2752, 0.9885, 0.9806], ["H", "2i", 0.2976, 0.5807, 0.9931], ["H", "2i", 0.3524, 0.0577, 0.375], ["H", "2i", 0.4022, 0.3871, 0.5422], ["O", "2i", 0.0553, 0.701, 0.5934], ["O", "2i", 0.0744, 0.1455, 0.9546], ["O", "2i", 0.1936, 0.5329, 0.1725], ["O", "2i", 0.2293, 0.1781, 0.6592], ["O", "2i", 0.4638, 0.315, 0.3861], ["N", "2i", 0.1305, 0.6183, 0.3844], ["N", "2i", 0.2111, 0.8902, 0.4829], ["N", "2i", 0.2686, 0.3841, 0.8376], ["N", "2i", 0.3804, 0.4328, 0.6386], ["F", "2i", 0.373, 0.8458, 0.16], ["F", "2i", 0.4774, 0.8083, 0.869]], "relaxed_in": "r²SCAN+rVV10", "starting_structure": "a measured one from the Crystallography Open Database"}, "ground_state": {"method": "r²SCAN+rVV10", "program": "dft", "energy_above_hull_meV_per_atom": 218, "magnetic_order": "none"}, "notes_on_the_results": {"notes": ["Without the coupling, neither edge is a threefold level that lies clear of the other bands, so no split-off energy is given.", "The remaining notes are on the crystal's structure and ground state.", "Its volume ends 5% smaller than in the measured structure from which it began. The calculation leaves out thermal and zero-point expansion."]}, "run_times": {"this_property": ["r²SCAN single point, 2 runs (62 atoms): 7 s (20 k-points) and 33 s (72 k-points) on 16 vCPUs.", "r²SCAN single point with band energies, 3 runs (62 atoms, 20 k-points): from 13 s (bands at 38 k-points) to 22 s (bands at 75 k-points) on 16 vCPUs, summing to 49 s.", "r²SCAN+SOC single point with band energies (62 atoms, 20 k-points, with a search for the band edges over many further k-points): 27 s on 16 vCPUs (AMD EPYC).", "Together these used 31 vCPU-minutes."]}}